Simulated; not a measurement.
{"formula": "HoOsB2", "space_group": "Pnma", "property": "optical response and colour of a metal", "method": {"name": "r²SCAN", "program": "our DFT code", "known_error": "In our tests on 21 metals, its reflectance near 633 nm missed the measured one by 4 percentage points in the median, but by 19 to 28 in copper, TiN and AuAl₂, and in an earlier test by 38 in VN."}, "notes": ["The spectrum is that of independent particles, without local fields or spin–orbit coupling. The free electrons' damping isn't calculated, but taken as 0.1 eV. The transitions between bands are smeared by 0.1 eV, and their lifetimes, which would smooth peaks and dips, are left out.", "A reflectance is a flat surface's at normal incidence, and the colour is that of its mirror reflection in daylight. They and ε are means over polarisations. The film is free-standing and has that mean ε, and the sunlight is AM1.5G. The sphere is far smaller than the wavelength, and a value for a range is a mean over photon energy.", "The 4f electrons of Ho are held in the core, so every transition from or to them is missing.", "The lowest plasmon is taken as the first energy at which ε₁ rises through zero with an ε₂ under 2, or under 5 if that zero is sharp. The strongest peak of energy loss can lie far higher. Over 8 eV ε₁ often grazes zero, so the plasmon can be many eV wide, and another zero could have counted. Its energy hasn't been tested against measurement.", "The remaining notes are on the crystal's structure and ground state.", "Ho is calculated as trivalent, with its 4f electrons held in the core, so their moment and levels are left out. Its PAW file is pslibrary's, regenerated with an added f projector that was set by agreement with VASP.", "The ground state's values with spin–orbit coupling are our DFT code's without it, plus the changes that VASP finds in r²SCAN, since our DFT code can't add it with our PAW files that hold 4f electrons in the core."], "values": {"unscreened_plasma_energy_of_free_electrons_eV": 2.0, "least_unscreened_plasma_energy_over_polarisations_eV": 1.76, "polarisation_of_plasmon_and_onset": "along a", "lowest_plasmon_eV": 20.78, "interband_onset_eV": null, "reflectance_percent": {"450 nm": 46, "550 nm": 47, "633 nm": 49, "650 nm": 49}, "permittivity_at_633_nm": {"ε1": 9.0, "ε2": 20}, "interband_ε2": {"0.5 eV": 60, "0.75 eV": 26, "1 eV": 17, "1.25 eV": 16, "1.5 eV": 21, "2 eV": 19, "3 eV": 12, "5 eV": 9.9}, "colour_CIELAB": {"L*": 75, "a*": -1, "b*": 2, "C*": 3}, "sunlight_absorbed_by_an_opaque_piece_percent": 52, "daylight_through_a_10_nm_film_percent": 24, "width_of_hyperbolic_range_eV": 0.0, "absorption_of_a_small_sphere_in_water_um2_per_um3": {"400 to 700 nm": 12, "700 to 1350 nm": 4.6}, "mean_interband_ε2_from_800_to_2500_nm": 24}, "structure": {"cell": {"a": 5.851, "b": 5.284, "c": 6.346}, "sites": [["Ho", "4c", 0.0093, 0.25, 0.1653], ["Os", "4c", 0.1771, 0.25, 0.6807], ["B", "8d", 0.1378, 0.582, 0.4605]], "relaxed_in": "r²SCAN", "starting_structure": "a calculated one from the Materials Project"}, "ground_state": {"method": "r²SCAN", "program": "our DFT code", "energy_above_hull_meV_per_atom": 0, "magnetic_order_without_4f_moments": "none"}, "notes_on_the_results": {"notes": ["The free electrons' plasma energy is 2.00 eV (2.2 along a, 2.0 along b and 1.8 along c). The plasmon is given for light polarised along a, where the crystal conducts best. That polarisation's ε₁ first rises through zero at 0.33 eV, but with an ε₂ of 52 that is too damped to count as a plasmon. The lowest zero that is sharp, or has little loss, is the plasmon at 20.78 eV.", "Up to 8 eV, the mean ε₂ of the transitions between bands has a local peak of 21 at 1.6 eV. For light polarised along a, the ε₂ of the transitions between bands is already over 1 at 0.3 eV, the lowest energy that is looked at, so no onset is given. A clear window, in which it stays under 1 just above the plasmon, is looked for only where the plasmon lies under 5 eV.", "At 633 nm, depending on the polarisation, it reflects 48% along a, 52% along b and 46% along c, a contrast of 7 points by the unrounded values.", "The absorption of a small sphere of it in water has no strong, clear peak between 0.5 and 5 eV, but rises to 39 μm² per μm³ by 5 eV. The sphere's plasmon needs ε₁ near −3.5 and a small ε₂.", "From 5.69 eV to 6.91 eV, ε₁ is negative for one polarisation and positive for another, and that is the widest of several such stretches. But to count as hyperbolic it has to be larger in size than ε₂ in both, and no such range is 0.05 eV wide. Within that stretch it comes nearest at 6.64 eV, where ε is −1.1 + 7.8i along a, 2.2 + 9.0i along b and 1.0 + 8.7i along c."]}, "run_times": {"this_property": ["Our DFT code, r²SCAN single point with independent-particle optics (16 atoms, 300 k-points, 103 empty bands): 40 min on 4 vCPUs (AMD EPYC)."]}}